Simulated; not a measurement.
{"molecule": "Ga(NHMe)3", "what": "The cross section and rate for the ionisation of tris(methylamido)gallium by electrons, with its polarisability, in the gas", "formula": "C3H12GaN3", "ligands": {"NHMe": "methylamido"}, "about": "Each species is calculated as one molecule in vacuum, in its lowest form found. Molecules are chosen to fill series, and some have never been made.", "series": ["The ions of M(NHMe)3, in the gas", "The ions of GaX3, in the gas", "The ions of GaH₃₋ₙ(NHMe)ₙ, in the gas", "The ions of GaMe₃₋ₙ(NHMe)ₙ, in the gas"], "method": {"structure": "The lowest form found of the neutral, a singlet, from starts that the learned potential OrbMol-v2 proposed. It was relaxed in ωB97X-D3(BJ), in PySCF.", "cross_section": "The binary-encounter-Bethe (BEB) model of Kim and Rudd (Phys. Rev. A 50, 3954), a formula with no fitted constant, on the binding and kinetic energies of Hartree–Fock orbitals from PySCF 2.15.1. Those are in def2-TZVP. The level with the largest share (100%) of the orbital that ωB97X-D3(BJ)'s ion lacks is moved to ωB97M-V's vertical ionisation energy, as is any that lies above that, and the others keep Hartree–Fock's energies, which are often too deep. The rates depend strongly on those levels, so they're rougher than the peak. It's the total over all the ions that a collision gives, but leaves out excitation followed by autoionisation. Orbitals of like energies are listed together. Atoms beyond Ne have that basis uncontracted, and SBKJC core potentials, after Huo and Kim (Chem. Phys. Lett. 319, 576). Ionisation from those cores is left out.", "on_G₀W₀'s_levels": "The same sum, on ωB97X-D3(BJ)'s orbitals in that basis, with their binding energies from PySCF's G₀W₀ (density-fitted, by analytic continuation), and with no level moved. Each estimates a band of the photoelectron spectrum, without spin–orbit coupling, though beyond about 20 eV a real band often breaks up into satellites. Levels that DFT puts deeper than 40 eV only keep DFT's energies, and are marked so. A level's make-up is Löwdin's, in the free atoms' orbitals.", "dipole_and_polarisability": "ωB97M-V without its VV10 term, in PySCF, with all electrons in x2c-TZVPPall and diffuse functions. The polarisability is the electronic part alone, from the dipole in small static fields."}, "checks_against_measurements": ["On 13 measured peak cross sections of main-group molecules (etchants, CO2 and halides of Si, Ga, Ge and Sn), BEB on Hartree–Fock's levels is off by a mean of 1.54 Å² (20.6%), and it misses the limits that were set beforehand (20% in values, 50% in their differences, and 85% of those with the right sign). Its mean signed error is -9.8%, and its largest is 3.71 Å². Its differences between related molecules are 38% off, and 10 of the 11 that are clearly not zero have the right sign. On those 13, BEB on G₀W₀'s levels is off by 22.7%, and misses the limits too. On 7 more (alcohols, oxides of nitrogen and C2H2), which are too few to judge, the two are off by 12.5% and 20.6%, or 16.1% and 19.5% with a rough value for SiMe4.", "The rates, and the cross sections away from the peak, aren't checked.", "On 240 measured photoelectron bands up to 20 eV, of 50 small closed-shell molecules with no metal (matched in order), G₀W₀ is off by a mean of 0.24 eV (1.6%) and at most 1.0 eV, which passes the limit of 3% that was set beforehand. On 58 measured first bands of closed shells, many with heavy atoms, G₀W₀ is off by a mean of 0.15 eV (1.3%) and at most 0.5 eV, which passes the limit of 3% that was set beforehand. Radicals' aren't checked.", "On 16 measured polarisabilities (of hydrides, halides, three metallocenes and OsO4), ωB97M-V is off by a mean of 0.31 Å³ (3.6%), which passes the limit of 6% that was set beforehand, as do its trends. It had no case like this one, so this counts as unchecked."], "vertical_ionisation_energy_eV": {"ωB97M-V": 8.26, "PBE0-D3(BJ)": 7.79, "r²SCAN-D4": 7.46, "B2GP-PLYP-D3(BJ)": 8.08, "CCSD(T)": 8.26}, "Hartree–Fock_orbitals_[binding_eV,kinetic_eV,electrons]": [[9.4, 44.4, 4, "moved to the ionisation energy"], [10.4, 36.4, 2], [12.5, 44.5, 4], [14.0, 30.0, 2], [14.8, 38.1, 4], [15.6, 28.1, 6], [15.8, 35.7, 2], [17.2, 33.7, 4], [17.8, 32.8, 2], [23.8, 41.3, 6], [30.1, 165.2, 4], [30.4, 192.3, 2], [31.2, 351.3, 4], [31.9, 200.7, 2], [31.9, 225.3, 4], [122.3, 166.7, 6], [178.2, 88.5, 2], [305.9, 436.0, 6], [422.3, 601.9, 6]], "BEB_cross_section_Å²": {"10 eV": 0.596, "12 eV": 1.44, "15 eV": 2.99, "20 eV": 6.78, "30 eV": 12.5, "50 eV": 17.4, "70 eV": 18.5, "100 eV": 18.2, "200 eV": 14.8, "500 eV": 8.97, "1000 eV": 5.55}, "its_peak": {"eV": 77, "Å²": 18.6}, "BEB_rate_coefficient_for_Maxwellian_electrons_m³_per_s": {"kT = 2 eV": {"value": 7.6e-16, "with_the_methods'_highest_and_lowest_ionisation_energies": [7.6e-16, 1.2e-15]}, "kT = 3 eV": {"value": 4.8e-15, "with_the_methods'_highest_and_lowest_ionisation_energies": [4.8e-15, 6.4e-15]}, "kT = 5 eV": {"value": 2.7e-14, "with_the_methods'_highest_and_lowest_ionisation_energies": [2.7e-14, 3.2e-14]}, "kT = 10 eV": {"value": 1.3e-13, "with_the_methods'_highest_and_lowest_ionisation_energies": [1.3e-13, 1.4e-13]}}, "on_G₀W₀'s_levels": {"G₀W₀_levels_[binding_eV,kinetic_eV,electrons,make-up]": [[8.4, 46.9, 4, "85% N 2p"], [9.5, 36.5, 2, "64% N 2p"], [11.7, 48.2, 4, "48% N 2p, 23% H 1s"], [13.3, 30.3, 2, "42% C 2p, 38% H 1s"], [13.9, 40.1, 4, "40% C 2p, 33% N 2p"], [14.6, 27.9, 6, "53% C 2p, 29% H 1s"], [14.8, 38.7, 2, "44% N 2p, 31% C 2p"], [16.0, 35.6, 4, "39% N 2p, 32% C 2p"], [16.5, 34.7, 2, "52% N 2p"], [21.4, 48.3, 6, "34% H 1s, 29% C 2s"], [25.2, 312.0, 6, "86% Ga 3d"], [25.4, 352.6, 4, "99% Ga 3d"], [26.8, 75.6, 4, "46% N 2s"], [27.0, 66.4, 2, "47% N 2s"], [104.5, 165.5, 6, "100% Ga 3p", "DFT's"], [155.3, 87.8, 2, "99% Ga 3s", "DFT's"], [279.9, 435.6, 6, "99% C 1s", "DFT's"], [391.2, 601.4, 6, "100% N 1s", "DFT's"]], "BEB_cross_section_Å²": {"10 eV": 0.559, "12 eV": 1.51, "15 eV": 3.4, "20 eV": 7.75, "30 eV": 14.0, "50 eV": 19.2, "70 eV": 20.4, "100 eV": 20.0, "200 eV": 16.2, "500 eV": 9.8, "1000 eV": 6.06}, "its_peak": {"eV": 76, "Å²": 20.4}, "BEB_rate_coefficient_for_Maxwellian_electrons_m³_per_s": {"kT = 2 eV": 7.9e-16, "kT = 3 eV": 5.2e-15, "kT = 5 eV": 3e-14, "kT = 10 eV": 1.4e-13}, "agreement": "Its first level, at 8.42 eV, is 2% above ωB97M-V's vertical ionisation energy. Its peak is 10% above that on Hartree–Fock's levels, and its rate at kT = 3 eV is 9% above theirs."}, "in_ωB97M-V": {"dipole_moment_D": 0.53, "mean_polarisability_Å³": 13.8}, "atoms_in_ωB97X-D3(BJ)_Å": "Ga 0.000 0.000 0.000; C 0.487 -0.337 -2.848; N -0.346 -0.589 -1.687; H 1.476 0.025 -2.527; H 0.665 -1.254 -3.440; H 0.068 0.426 -3.532; H -1.239 -0.998 -1.912; C -2.300 -1.278 1.240; N -1.106 -0.464 1.369; H -2.359 -2.057 2.022; H -3.239 -0.691 1.282; H -2.292 -1.805 0.273; H -1.011 -0.027 2.271; C 1.926 1.433 1.645; N 1.501 0.974 0.335; H 1.763 2.516 1.802; H 2.995 1.225 1.834; H 1.360 0.904 2.428; H 2.040 1.359 -0.423", "run_times": ["ωB97X-D3(BJ) relaxations of a neutral species, with its vibrations, and its single points in four functionals and with spin–orbit coupling, and its ions at that structure, its Hartree–Fock orbitals and its dipole in small fields, in PySCF (19 atoms): 833 s on 8 vCPUs (Intel Xeon).", "ωB97X-D3(BJ) single points of a neutral and its cation, with the neutral's Hartree–Fock orbitals and G0W0 levels, in PySCF (19 atoms): 185 s on 8 vCPUs (AMD EPYC)."]}